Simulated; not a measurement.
{"formula": "BaZnP2O7", "space_group": "P-1", "property": "point defect", "of": {"defect": "N on O's site", "site": ["O", "2i", 0.2702, 0.6275, 0.0901]}, "method": {"name": "r²SCAN supercell at one k-point, searched from several starting structures in PBEsol, relaxed in VASP, given its energies by single points in our DFT code, corrected for its size, and set against HSE06's band edges", "program": "VASP 6.6.1 for the supercells' structures, with our DFT code for their energies, our DFT code for the band edges and the permittivity, and pydefect 0.10.1 for the correction", "known_error": "Twenty-four acceptors' levels were 0.26 eV from measured ones on average, and mostly too deep; formation energies were 0.5 eV off for Schottky and Frenkel pairs, nearly all in halides, and a like calculation of neutral oxygen vacancies was 0.8 eV off. All those tests but the oxygen vacancies' had VASP's energies for the supercells, and not our DFT code's. The cells weren't relaxed again in our DFT code, which would usually change the energies only slightly. A capture's relaxation and emission peak are more sensitive to that."}, "notes": ["Charges from +1 to −1 were calculated, in a supercell of 88 atoms whose images lie 10.3 Å apart. There, at one mean-value k-point, away from Γ, VASP relaxed eleven defect structures with PBEsol, and then, with r²SCAN, the best at each charge that the defect held. A relaxation stops, often at its first step in the second functional, once it is predicted to gain under 4 meV more in the first or 8 meV in the second, and that gain is counted. One that runs out of steps may have up to 50 meV left. The size correction (after Kumagai and Oba) uses a static permittivity of 7.0 to 10.5 by axis. Of three sites it is on the one that is lowest at a charge of −1, by 0.67 and 1.29 eV in PBEsol. Its other charges were started only there, and on another site its levels may differ. Of the seven sites that O has, only three were calculated.", "The remaining notes are on the crystal's structure and ground state.", "The gap in r²SCAN is typically 20 to 30% too narrow, by our tests."], "caution": "Some of these results are doubtful; see the notes after them.", "values": {"host_band_gap_eV": 6.51, "stable_charges": [1, 0, -1], "transition_levels": [{"charges": "+1/0", "above_valence_band_eV": null, "below_conduction_band_eV": null}, {"charges": "0/-1", "above_valence_band_eV": 2.38, "below_conduction_band_eV": 4.13}], "formation_energy_with_fermi_level_at_valence_band_top_eV": {"+1": null, "0": 2.36, "-1": 4.74}, "formation_energy_with_fermi_level_in_mid_gap_eV": 1.48, "growth_for_these_energies": {"favours_the_defect": "most", "chemical_potentials_from_elements_at_0_K_eV": {"N": -1.03, "O": -3.31}, "in_equilibrium_with": ["N₂ gas at 1000 K and 1 bar", "solid BaZn₂(PO₄)₂ from the Materials Project", "solid Ba₂P₂O₇ from the Materials Project", "solid ZnP₂ from the Materials Project"]}, "unpaired_electrons": {"+1": null, "0": 1, "-1": 0}, "capture_of_a_carrier": {"charge_before": 0, "captures": "electron", "zero_phonon_line_eV": 4.13, "relaxation_energy_eV": 1.48, "mean_phonon_energy_meV": 90, "huang_rhys_factor": null, "classical_barrier_to_nonradiative_capture_eV": null, "emission_peak_if_radiative_eV": 2.65, "emission_width_at_300_K_eV": 0.88}}, "structure": {"cell": {"a": 5.311, "b": 7.357, "c": 7.595, "alpha": 102.57, "beta": 92.5, "gamma": 94.11}, "sites": [["Ba", "2i", 0.2018, 0.2765, 0.4317], ["Zn", "2i", 0.2007, 0.1119, 0.8946], ["P", "2i", 0.2972, 0.7689, 0.2855], ["P", "2i", 0.2949, 0.6887, 0.8998], ["O", "2i", 0.0677, 0.8857, 0.2974], ["O", "2i", 0.1112, 0.8447, 0.9061], ["O", "2i", 0.2153, 0.5218, 0.7534], ["O", "2i", 0.2702, 0.6275, 0.0901], ["O", "2i", 0.2951, 0.6521, 0.426], ["O", "2i", 0.4315, 0.2311, 0.1031], ["O", "2i", 0.4559, 0.1087, 0.7033]], "relaxed_in": "r²SCAN", "starting_structure": "a measured one from the Crystallography Open Database"}, "ground_state": {"method": "r²SCAN", "program": "our DFT code", "energy_above_hull_meV_per_atom": 0, "magnetic_order": "none"}, "notes_on_the_results": {"notes": ["Aligned by the mean electrostatic potential, HSE06's valence-band top lies 0.87 eV below r²SCAN's, and its conduction-band bottom 0.40 eV above r²SCAN's, whose gap is 5.24 eV with the supercell's settings. Unless it is said below, a deep level stays put while those edges move, so its depth changes by that edge's shift.", "The formation energies and levels are from single points in our DFT code with r²SCAN, at the same k-point, on the structures that VASP relaxed: the perfect cell's and the defect's at charges of +1, 0 and −1. The elements' energies are our DFT code's too, as the chemical potentials are. The structures, the spins, the orbitals that decide which states count and the relaxation that follows a capture are VASP's. So are r²SCAN's own gap and band edges above, and the energy by which the perfect crystal traps a carrier, which therefore compares only roughly with the energies here.", "At a charge of −1, it has 2 P at 1.59 Å, where O had 2 P at 1.61 Å. At a charge of 0, with one unpaired electron and 69% of the atoms' spin on one N, it has 2 P at 1.67 Å, where O had 2 P at 1.61 Å. At a charge of +1, it has 2 P at 1.64 to 1.72 Å and 1 O at 1.65 Å, where O had 2 P at 1.61 Å, and lies 0.4 Å off the site.", "At a charge of 0 the defect can capture an electron from the conduction-band bottom, which frees 4.13 eV. The atoms then move, by 2.7 amu^½ Å in mass-weighted distance, and give 1.48 eV to phonons, so the emission peaks at 2.65 eV. Of that relaxation, 0.45 eV is the correction for the cell's size, mostly for the ions' polarisation beyond it. The motion and its forces are only those within the cell. By the forces that set off that motion, the phonons' mean energy is 90 meV. That makes the band 0.86 eV wide at half its height in the cold, and 0.88 eV at 300 K. The classical barrier to capture and the Huang–Rhys factor are too sensitive to the small forces that were left on the initial structure to be given. Any error in HSE06's gap passes into these energies. Stiff modes rule the phonons' mean energy, so a Huang–Rhys factor made from it would be a lower bound. The electron is taken from its band's edge, though by this method it first traps itself in this crystal, by 0.44 eV, which would lower the zero-phonon line by as much. In our tests in GaN, this method's emission peaks were 0.15 to 0.9 eV too low.", "N₂ and O₂ are taken as no richer than at 1000 K and 1 bar, and all else is at 0 K. With the Fermi level less than 1.77 eV below the conduction-band bottom its energy is below zero, so it would form until it had pushed the Fermi level back.", "The level (+1/0) lies inside r²SCAN's own valence band, and would leave the gap if it moved with that edge to HSE06's. By this method, the last hole at a charge of +1 is bound hardly more deeply, if at all, than one that traps itself in the perfect crystal, which gains 0.73 eV with its self-interaction avoided. So it may belong or pass to the host, and that charge may not be stable. Only the nearest neighbours are listed, so longer bonds may be left out. HSE06 often makes so wide a gap too narrow, by a few tenths of an eV or, in the widest, by over 2 eV, so levels may lie further from one edge or both than is given, and one just inside the true gap may be missed. The edges' error also passes into the formation energies of charged states, and of those with a shallow or localised carrier.", "With two or more holes, this defect may have a lower structure than the search found, since the atoms around it can then bond or move in more ways than were tried. So the values that this is likeliest to change aren't given, and the others are for the structures that were found."]}, "run_times": {"this_property": ["Our DFT code, r²SCAN single point (22 atoms, 36 k-points): 15 s on 4 vCPUs (AMD EPYC).", "Our DFT code, HSE06 single point with band energies (22 atoms, 24 k-points, bands at 1 k-point): 89 s on 16 vCPUs (AMD EPYC).", "Our DFT code, r²SCAN single point with band energies (22 atoms, 72 k-points, bands at 4 k-points): 10 s on 16 vCPUs (AMD EPYC).", "Our DFT code, r²SCAN DFPT Γ-point phonons, permittivity and Born charges with their ground state (22 atoms, 36 k-points, further k-points of its own for the field's response): 50 s on 16 vCPUs (AMD EPYC).", "pydefect, finite-size charge corrections, 12 runs: 2 to 3 s each on 4 vCPUs (Intel Xeon), summing to 26 s.", "Our DFT code, r²SCAN single point, 4 runs (88 atoms, 1 k-point): from 23 s to 65 s (spin-polarised) on 4 vCPUs (Intel Xeon), summing to 2.4 min.", "Its runs, timed or not, include those on the perfect crystal, and any on an element, but not those behind its hull of competing phases."]}}